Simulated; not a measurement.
{"formula": "Ta4W3Pt", "space_group": "Pmmm", "property": "Bader charges", "method": {"name": "r²SCAN, with Bader's analysis of the density", "program": "our DFT code", "known_error": "In our tests on over 100 crystals, our DFT code's and VASP's mean charges of an element differed by 0.01 e in the median, and by about 0.3 e at most, in perchlorates, where our DFT code's match a calculation with all the electrons."}, "notes": ["Sites are numbered by element in the order of the structure's list, and are given only where an element's atoms differ by 0.05 e or more.", "A Bader charge is not an oxidation state: in a salt it's usually smaller, and in an alloy it also counts how the atoms share the space.", "Our own script averages the atoms' charges, and gives any maximum of the density on a bond between two like atoms of a non-metal or metalloid to those atoms.", "Electrons between the atoms, as in an electride, count as an atom's unless the density has a maximum there.", "The values leave out spin–orbit coupling."], "values": {"mean_charges_e": {"Ta": 0.92, "W": -0.68, "Pt": -1.65}, "charges_of_unlike_sites_e": {"Ta1": 0.79, "Ta2": 1.08, "Ta3": 0.91, "W1": -0.77, "W2": -0.63}, "mean_basin_volumes_Å3": {"Ta": 14.3, "W": 18.7, "Pt": 20.9}}, "structure": {"cell": {"a": 3.266, "b": 4.553, "c": 9.01}, "sites": [["Ta", "1a", 0, 0, 0], ["Ta", "1c", 0, 0, 0.5], ["Ta", "2r", 0, 0.5, 0.2461], ["W", "1f", 0.5, 0.5, 0], ["W", "2s", 0.5, 0, 0.2558], ["Pt", "1h", 0.5, 0.5, 0.5]], "relaxed_in": "r²SCAN", "starting_structure": "a calculated one from the Alexandria database"}, "ground_state": {"method": "r²SCAN", "program": "our DFT code", "energy_above_hull_meV_per_atom": 50, "magnetic_order": "none"}, "run_times": {"this_property": ["Our DFT code, r²SCAN single point with Bader charges (8 atoms, 616 k-points): 54 s on 4 vCPUs (AMD EPYC)."]}}